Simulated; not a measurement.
{"material": "amorphous Ga₀.₆Ba₀.₄O₁.₃ on 4H-SiC", "family": "amorphous insulators on GaN and silicon carbide", "design": {"channel": "4H-SiC", "host": "Ga", "guest": "Ba", "share": 0.4, "nitrogen": 0}, "what": "one cell of amorphous Ga₀.₆Ba₀.₄O₁.₃", "formula": "Ba19Ga28O61", "method": "Quenched from the melt with the learned potential PET-MAD, which also gave the vibrations, and relaxed with its cell in r²SCAN (our DFT code). The gap with vibrations is from one snapshot, so its difference from the gap at rest is noisy. A gap is at Γ. It passes over one filled level for every 20 anions, and up to as many empty ones that are spread over fewer than ten atoms. The optical permittivity is from r²SCAN in VASP.", "check_against_measurements": {"summary": "Barriers for holes were compared with 18 photoemission values from three groups, mostly of simple oxides on GaN. A change of insulator within one group's values was 0.63 eV off, against 1.03 eV for predicting no change, but among the metal oxides alone it was hardly better than predicting no change. Barriers for electrons failed the same check (1.6 eV off, no better than no change), and oxynitrides, the interface's own dipole and the other properties are unchecked.", "properties": {"barrier for holes": {"bar": "missed, with an error in a change of 0.63 eV, where 0.5 was allowed and predicting no change gives 1.03", "least_change_taken_as_resolved": "0.65 eV"}}, "failed": {"barrier for electrons": "an error in a change of 1.63 eV, against a bar of 0.50 and 1.60 for predicting no change"}}, "known_limit": "Against 12 measured cases on GaN and SiC, ten of this method's conduction edges were within about 0.8 eV, as often high as low. MgO's was about 3 eV too low, and that of an oxide of Al and Ti 1.5 eV too high. So a change in the barrier for electrons between insulators was no better than predicting none.", "caveats": ["By our own rule, a cell is partly crystallised if its cations' strongest Bragg peak is over half a perfect crystal's. Glassy ones have 0.15 to 0.4 of it, and some lie between.", "The hybrid's gaps of these glasses can miss those of real films by about 2 eV either way. Silica's is 9.9 eV against a measured 8.9 (Afanas'ev and Stesmans, 2000), and MgO's barriers on GaN are 2.3 eV for holes and 0.1 for electrons, against a measured 1.2 and 2.8 (Supardan and colleagues, 2019)."], "quench_ps": 13.8, "partly_crystallised": false, "density_g_cm3": 4.731, "optical_permittivity_zz": 3.069, "gap_ev": {"r2scan": 2.855, "hse06": 3.882, "dielectric_dependent_pbe0": 5.307, "dielectric_dependent_pbe0_with_vibrations": 5.155}, "cations": {"Ba": {"anions_around": 5.789, "median_bond_angstrom": 2.722}, "Ga": {"anions_around": 4.107, "median_bond_angstrom": 1.855}}, "largest_force_left_ev_angstrom": 0.046, "structure_from_learned_potential": {"lattice_angstrom": [[12.418, 0.0, 0.0], [0.0, 12.418, 0.0], [0.0, 0.0, 12.418]], "sites_fractional": [["O", 0.0337, 0.916, 0.5261], ["O", 0.8019, 0.3289, 0.2089], ["Ba", 0.895, 0.53, 0.953], ["O", 0.9309, 0.4394, 0.5528], ["O", 0.6565, 0.7129, 0.7562], ["Ga", 0.6287, 0.1089, 0.5242], ["O", 0.2693, 0.0332, 0.7472], ["Ga", 0.6799, 0.6287, 0.4055], ["O", 0.8155, 0.1202, 0.0517], ["Ba", 0.154, 0.8698, 0.8601], ["O", 0.3578, 0.8314, 0.9338], ["Ga", 0.7103, 0.8492, 0.4277], ["O", 0.2646, 0.9813, 0.4639], ["Ga", 0.5957, 0.5826, 0.8042], ["O", 0.1589, 0.1443, 0.9358], ["Ga", 0.4409, 0.5478, 0.4043], ["O", 0.0459, 0.7588, 0.7221], ["Ga", 0.0147, 0.3475, 0.4667], ["Ga", 0.9248, 0.8194, 0.5088], ["O", 0.4567, 0.7168, 0.1198], ["O", 0.6253, 0.2007, 0.1386], ["O", 0.9721, 0.3793, 0.3234], ["Ga", 0.9373, 0.2613, 0.2334], ["Ba", 0.9027, 0.0739, 0.4797], ["Ga", 0.3553, 0.1155, 0.244], ["Ba", 0.8567, 0.8402, 0.7901], ["O", 0.1149, 0.762, 0.0488], ["O", 0.1641, 0.5626, 0.3843], ["Ga", 0.6669, 0.361, 0.8814], ["O", 0.5813, 0.2396, 0.4782], ["Ga", 0.6948, 0.7222, 0.6198], ["Ga", 0.7495, 0.2543, 0.0851], ["Ga", 0.2727, 0.1869, 0.0395], ["Ba", 0.719, 0.3795, 0.5865], ["Ba", 0.6731, 0.6998, 0.0833], ["O", 0.1617, 0.3658, 0.4812], ["O", 0.1586, 0.5541, 0.6319], ["O", 0.7873, 0.3239, 0.963], ["O", 0.3628, 0.476, 0.5033], ["Ba", 0.442, 0.8912, 0.4338], ["O", 0.5808, 0.0897, 0.9435], ["O", 0.3315, 0.2185, 0.3458], ["Ga", 0.1758, 0.6302, 0.0639], ["Ba", 0.2972, 0.8731, 0.1437], ["O", 0.3745, 0.1748, 0.9237], ["O", 0.0227, 0.2682, 0.1144], ["O", 0.8552, 0.7316, 0.9712], ["Ba", 0.4556, 0.978, 0.8184], ["Ba", 0.3762, 0.4234, 0.9054], ["O", 0.6588, 0.2782, 0.757], ["Ba", 0.2277, 0.1593, 0.5339], ["O", 0.7535, 0.602, 0.5524], ["O", 0.2378, 0.334, 0.0511], ["Ba", 0.0393, 0.0429, 0.1277], ["O", 0.965, 0.9527, 0.9374], ["O", 0.7116, 0.4988, 0.8483], ["O", 0.417, 0.4926, 0.2615], ["O", 0.7277, 0.909, 0.0174], ["Ga", 0.2169, 0.5014, 0.5071], ["Ga", 0.7189, 0.0441, 0.9595], ["O", 0.5196, 0.4825, 0.7281], ["Ga", 0.4064, 0.6996, 0.9724], ["O", 0.2093, 0.7489, 0.5166], ["O", 0.4092, 0.2077, 0.1292], ["Ga", 0.6855, 0.1349, 0.7288], ["O", 0.9168, 0.1282, 0.2827], ["Ga", 0.1619, 0.8824, 0.4599], ["Ba", 0.7389, 0.0079, 0.2203], ["O", 0.4269, 0.9899, 0.2616], ["Ga", 0.5162, 0.1986, 0.0228], ["Ga", 0.89, 0.568, 0.4995], ["O", 0.0154, 0.2238, 0.5442], ["O", 0.6846, 0.745, 0.3117], ["Ga", 0.2246, 0.6925, 0.3602], ["O", 0.0869, 0.5116, 0.0861], ["Ba", 0.4498, 0.3279, 0.6337], ["Ba", 0.2196, 0.3891, 0.2623], ["O", 0.5246, 0.6248, 0.9277], ["Ba", 0.9465, 0.1766, 0.8953], ["O", 0.983, 0.6816, 0.5061], ["Ba", 0.9781, 0.7185, 0.228], ["O", 0.1561, 0.8201, 0.321], ["O", 0.584, 0.5189, 0.4172], ["O", 0.5647, 0.0737, 0.6578], ["O", 0.7567, 0.1522, 0.5957], ["Ga", 0.8513, 0.4655, 0.2516], ["O", 0.3834, 0.684, 0.3601], ["O", 0.5487, 0.3352, 0.9665], ["Ga", 0.2589, 0.1574, 0.8219], ["O", 0.6113, 0.7573, 0.5035], ["O", 0.0338, 0.3743, 0.8975], ["O", 0.771, 0.0555, 0.8188], ["O", 0.8534, 0.867, 0.3882], ["Ga", 0.3881, 0.6268, 0.2091], ["O", 0.2397, 0.0843, 0.1479], ["O", 0.2964, 0.5982, 0.9833], ["Ba", 0.0879, 0.3787, 0.7077], ["O", 0.8379, 0.5625, 0.1479], ["O", 0.7985, 0.8302, 0.5902], ["Ba", 0.5296, 0.3081, 0.2897], ["O", 0.905, 0.8903, 0.1651], ["O", 0.2429, 0.6511, 0.2018], ["O", 0.6525, 0.9903, 0.4306], ["Ga", 0.0964, 0.3717, 0.0292], ["O", 0.8161, 0.5478, 0.37], ["Ga", 0.1076, 0.6912, 0.6113], ["Ga", 0.8787, 0.8667, 0.0243], ["O", 0.2675, 0.278, 0.7327]]}, "structure_after_r2scan": {"lattice_angstrom": [[12.477, 0.018, 0.392], [0.018, 12.195, -0.119], [0.392, -0.119, 12.788]], "sites_fractional": [["O", 0.0277, 0.9194, 0.5246], ["O", 0.8017, 0.3329, 0.2198], ["Ba", 0.9061, 0.5334, 0.9614], ["O", 0.9222, 0.4361, 0.5484], ["O", 0.6488, 0.7113, 0.7555], ["Ga", 0.625, 0.11, 0.5388], ["O", 0.272, 0.0103, 0.7611], ["Ga", 0.6784, 0.6345, 0.4112], ["O", 0.8073, 0.1274, 0.0471], ["Ba", 0.1599, 0.8621, 0.8643], ["O", 0.3656, 0.828, 0.9406], ["Ga", 0.7064, 0.8537, 0.4228], ["O", 0.266, 0.9762, 0.4571], ["Ga", 0.6039, 0.5754, 0.8041], ["O", 0.1547, 0.1379, 0.9354], ["Ga", 0.4376, 0.5556, 0.3938], ["O", 0.05, 0.7567, 0.7289], ["Ga", 0.0108, 0.3469, 0.4595], ["Ga", 0.9199, 0.8189, 0.5197], ["O", 0.4581, 0.7129, 0.116], ["O", 0.6258, 0.2163, 0.1509], ["O", 0.9742, 0.3809, 0.3207], ["Ga", 0.9374, 0.2632, 0.2318], ["Ba", 0.8964, 0.0702, 0.4628], ["Ga", 0.3562, 0.1218, 0.2236], ["Ba", 0.8594, 0.8299, 0.7981], ["O", 0.1208, 0.7665, 0.061], ["O", 0.1593, 0.5604, 0.381], ["Ga", 0.6921, 0.362, 0.8901], ["O", 0.5596, 0.2353, 0.4996], ["Ga", 0.6934, 0.7308, 0.6229], ["Ga", 0.7546, 0.2661, 0.0957], ["Ga", 0.2735, 0.1846, 0.024], ["Ba", 0.7144, 0.3813, 0.6167], ["Ba", 0.6744, 0.6983, 0.0944], ["O", 0.1567, 0.3654, 0.4731], ["O", 0.1548, 0.5493, 0.6269], ["O", 0.7974, 0.3476, 0.9853], ["O", 0.3577, 0.4831, 0.4928], ["Ba", 0.4437, 0.895, 0.4119], ["O", 0.5809, 0.0885, 0.9578], ["O", 0.328, 0.2229, 0.3293], ["Ga", 0.1778, 0.6298, 0.0675], ["Ba", 0.2987, 0.8721, 0.1417], ["O", 0.3649, 0.1824, 0.9003], ["O", 0.0158, 0.2691, 0.1072], ["O", 0.8528, 0.7302, 0.9775], ["Ba", 0.4586, 0.9825, 0.8287], ["Ba", 0.3906, 0.4148, 0.915], ["O", 0.7272, 0.2653, 0.781], ["Ba", 0.2209, 0.1625, 0.5135], ["O", 0.7437, 0.6021, 0.5529], ["O", 0.2351, 0.3328, 0.0466], ["Ba", 0.041, 0.0413, 0.117], ["O", 0.9647, 0.9512, 0.9416], ["O", 0.7267, 0.497, 0.8349], ["O", 0.4185, 0.4897, 0.2585], ["O", 0.725, 0.9109, 0.0257], ["Ga", 0.2102, 0.5024, 0.4981], ["Ga", 0.7188, 0.042, 0.9597], ["O", 0.5335, 0.4681, 0.7298], ["Ga", 0.4139, 0.6945, 0.9731], ["O", 0.2015, 0.7453, 0.5109], ["O", 0.4068, 0.2151, 0.1118], ["Ga", 0.7059, 0.1252, 0.7301], ["O", 0.9128, 0.1266, 0.2724], ["Ga", 0.1583, 0.8814, 0.4601], ["Ba", 0.7266, 0.0174, 0.2153], ["O", 0.4339, 0.9994, 0.2463], ["Ga", 0.5352, 0.2073, 0.0367], ["Ga", 0.8829, 0.5676, 0.5005], ["O", 0.0126, 0.2161, 0.5231], ["O", 0.6742, 0.7513, 0.314], ["Ga", 0.2187, 0.6918, 0.3553], ["O", 0.0848, 0.5123, 0.0827], ["Ba", 0.4236, 0.3448, 0.627], ["Ba", 0.217, 0.3909, 0.2509], ["O", 0.5281, 0.6085, 0.9286], ["Ba", 0.9471, 0.1758, 0.8968], ["O", 0.9775, 0.6787, 0.5219], ["Ba", 0.9718, 0.7279, 0.2347], ["O", 0.1523, 0.821, 0.3224], ["O", 0.579, 0.5267, 0.4062], ["O", 0.5788, 0.0719, 0.6759], ["O", 0.7565, 0.1553, 0.5908], ["Ga", 0.8539, 0.4718, 0.2555], ["O", 0.3777, 0.6891, 0.3491], ["O", 0.5661, 0.3359, 0.9662], ["Ga", 0.2505, 0.1479, 0.8131], ["O", 0.6158, 0.765, 0.5095], ["O", 0.0426, 0.3723, 0.8946], ["O", 0.7749, 0.0384, 0.8211], ["O", 0.8529, 0.8504, 0.3993], ["Ga", 0.3871, 0.6226, 0.2038], ["O", 0.2433, 0.0843, 0.1355], ["O", 0.3003, 0.5949, 0.9854], ["Ba", 0.0752, 0.3746, 0.7012], ["O", 0.8392, 0.5676, 0.1549], ["O", 0.8011, 0.8357, 0.6106], ["Ba", 0.5239, 0.3074, 0.3118], ["O", 0.8931, 0.894, 0.1658], ["O", 0.2421, 0.6419, 0.2005], ["O", 0.6523, 0.9976, 0.4325], ["Ga", 0.0969, 0.3698, 0.0233], ["O", 0.8213, 0.5624, 0.3709], ["Ga", 0.103, 0.6895, 0.6123], ["Ga", 0.8747, 0.8682, 0.0283], ["O", 0.245, 0.2571, 0.7126]]}, "run_times": ["r²SCAN and HSE06 on the channel's crystal in our DFT code (8 atoms): 8 s on 16 vCPUs (Intel Xeon).", "melt, quench and vibrations of the glass with PET-MAD, 6 runs (108 atoms): 1,372 to 1,955 s each on 4 vCPUs (AMD EPYC).", "r²SCAN relaxation of the glass in our DFT code, 6 runs (108 atoms): 368 to 705 s each on 16 vCPUs (Intel Xeon).", "levels of the glass in our DFT code, once with HSE06 and twice with dielectric-dependent PBE0, 6 runs (108 atoms): 578 to 1,204 s each on 16 vCPUs (Intel Xeon).", "melt and quench of the insulator on the channel with PET-MAD, 10 runs (279 atoms): 1,288 to 1,830 s each on 16 vCPUs (AMD EPYC).", "r²SCAN relaxation of the stack in our DFT code, 10 runs (375 atoms): 251 to 563 s each on 16 vCPUs (Intel Xeon)."]}